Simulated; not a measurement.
{"formula": "CsNdP4O12", "space_group": "P2_1", "property": "surface energy and band edges", "of": {"face": "(1 0 0)", "termination": "O, with O at 0.22 Å and P at 1.31 Å beneath it as cut"}, "method": {"name": "r²SCAN on a slab, with HSE06 for the band edges that are marked so", "program": "our DFT code", "known_error": "In our tests on ten faces, ionisation energies were on average 0.4 eV off in HSE06 and 0.8 in r²SCAN, and up to 1.1 and 1.7 too low (MgO), and seven faces' affinities 0.3 and 0.4 eV off on average, and up to 0.9 and 1.2; the surface energy is untested."}, "notes": ["The band edges are the crystal's own, and leave out the face's states in the gap.", "The cut isn't flat, but goes round some atoms.", "The cut breaks 9.8 Cs–O (3.25 to 3.48 Å) and 4.9 Nd–O (2.42 to 2.49 Å) bonds per nm², for the two new faces together.", "The band edges leave out the 4f levels of Nd, which may really lie in the gap and set the ionisation energy or the affinity.", "The slab is bare and stoichiometric. A learned potential (PET-OMat) chose its cut and starting positions, from which r²SCAN relaxed it, with its middle held. A reconstruction may have been missed.", "The remaining notes are on the crystal's structure and ground state.", "A real form can lie above another if it is made at high pressure or temperature. DFT can also misrank two forms, as r²SCAN puts rutile above anatase, and hcp Co above bcc.", "Nd is calculated as trivalent, with its 4f electrons held in the core, so their moment and levels are left out. Its PAW file is pslibrary's, regenerated with an added f projector that was set by agreement with VASP.", "The gap in r²SCAN is usually too narrow, but the 4f levels that are left out, above all Pr's and Tb's, can really lie inside a wide gap, and make the real one narrower still."], "caution": "Some of these results are doubtful; see the notes after them.", "values": {"surface_energy_J_per_m2": 0.51, "ionisation_energy_eV": 8.47, "electron_affinity_eV": 2.38, "ionisation_energy_hse06_eV": 9.34, "electron_affinity_hse06_eV": 2.17, "gap_at_face_eV": 5.13, "filled_surface_states_above_valence_top_eV": 0.96, "tensile_surface_stress_averaged_over_directions_N_per_m": 0.7, "outer_atoms_move_out_from_slab_middle_A": {"O": 0.14}}, "structure": {"cell": {"a": 7.165, "b": 9.234, "c": 8.832, "beta": 99.6}, "sites": [["Cs", "2a", 0.1704, 0.0002, 0.1759], ["Nd", "2a", 0.2989, 0.1646, 0.6973], ["P", "2a", 0.1453, 0.5369, 0.5427], ["P", "2a", 0.1927, 0.5919, 0.2267], ["P", "2a", 0.4164, 0.3915, 0.0699], ["P", "2a", 0.4405, 0.773, 0.6256], ["O", "2a", 0.0091, 0.1369, 0.8164], ["O", "2a", 0.0405, 0.1116, 0.4918], ["O", "2a", 0.1579, 0.4004, 0.632], ["O", "2a", 0.225, 0.4653, 0.1099], ["O", "2a", 0.2247, 0.5054, 0.3867], ["O", "2a", 0.2919, 0.6467, 0.6386], ["O", "2a", 0.3455, 0.702, 0.2335], ["O", "2a", 0.3466, 0.9157, 0.5937], ["O", "2a", 0.36, 0.3194, 0.9204], ["O", "2a", 0.4244, 0.9972, 0.9087], ["O", "2a", 0.4216, 0.2198, 0.4696], ["O", "2a", 0.4532, 0.2671, 0.198]], "relaxed_in": "r²SCAN", "starting_structure": "a calculated one from the Materials Project", "slab": {"atoms": 108, "thickness_A": 21.2, "surface_cell": {"a": 8.83, "b": 9.23, "gamma": 90.0}}}, "ground_state": {"method": "r²SCAN", "program": "our DFT code", "energy_above_hull_meV_per_atom": 7, "magnetic_order_without_4f_moments": "none"}, "notes_on_the_results": {"notes": ["The gap is wider than any in our tests, so the band edges may be off by more than in those.", "The remaining notes are on the crystal's structure and ground state.", "The crystal lies 7 meV per atom above another structure of this formula, a measured one (COD 1541197) in space group P2_1/c."]}, "run_times": {"this_property": ["The learned potential PET-OMat, first guess at the structure, which DFT may not use (36 atoms): 9 s on 4 vCPUs (Intel Xeon).", "The learned potential PET-OMat, screening and relaxations of candidate slabs, 3 runs (at most 128 atoms): from 3.4 min (1 face) to 15 min (14 faces) on 16 vCPUs, summing to 24 min.", "Our DFT code, r²SCAN relaxation in a fixed cell, 6 runs (cell with vacuum): from 80 s (72 atoms, 4 k-points, 8 steps) to 3.3 min (108 atoms, 4 k-points, 10 steps) on 16 vCPUs (Intel Xeon), summing to 12 min.", "Our DFT code, r²SCAN single point, 12 runs: from 18 s (36 atoms, 3×3×3 k-mesh) to 87 s (108 atoms, 9 k-points, cell with vacuum) on 16 vCPUs (Intel Xeon), summing to 8.6 min.", "Our DFT code, r²SCAN single point with band energies, 3 runs (108 atoms, cell with vacuum): from 2.8 min (9 k-points, bands at 14 k-points) to 4.3 min (6 k-points, bands at 12 k-points) on 16 vCPUs (Intel Xeon), summing to 10 min.", "Our DFT code, r²SCAN single point with band energies (36 atoms, 12 k-points, bands at 1 k-point): 41 s on 4 vCPUs (Intel Xeon).", "Our DFT code, HSE06 single point with band energies (36 atoms, 12 k-points, bands at 2 k-points): 7.2 min on 16 vCPUs (Intel Xeon).", "Our DFT code, HSE06 single point, unfinished (72 atoms, 4 k-points, cell with vacuum): 5.0 h on 16 vCPUs (Intel Xeon).", "Our DFT code, HSE06 single point, 2 runs (72 atoms, 4 k-points, cell with vacuum): 36 to 43 min each on 32 vCPUs (Intel Xeon).", "Together these used 139 vCPU-hours.", "These runs were for 3 cuts of its faces together."]}}